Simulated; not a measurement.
{"formula": "MoF5", "space_group": "C2/c", "property": "effective masses", "method": {"name": "r²SCAN+U+rVV10 without spin–orbit coupling or phonons, as the bare bands' conductivity masses, averaged over each edge's carriers at 300 K", "program": "The DFT code and BoltzTraP2 26.3.1"}, "notes": ["A carrier's mass is the harmonic mean over directions.", "The distance to the next band is the least at one k-point, among the states within 0.1 eV of the edge.", "A density-of-states mass is that of one band with both spins which would hold as many carriers.", "The moments are held in their order, which a real crystal may have lost at 300 K. Another order, even of nearly the same energy, can halve or double a heavy mass.", "Values are capped at 50 mₑ. A heavier mass is only rough, and the interpolation's noise can make it far too light.", "These masses can depend strongly on the U, and with the same U two codes differed by a quarter in one of our tests. Real carriers in such a crystal may hop as small polarons, which are left out.", "Coordinates of k are in the reciprocal axes of the conventional cell.", "The remaining notes are on the crystal's structure and ground state.", "r²SCAN+U+rVV10 can choose the wrong magnetic order, or give one to a crystal that really has none.", "A U can give moments to a compound with one d electron that really has none, as it does the metal SrVO₃, and VO₂, whose ions really pair."], "caution": "Some of these results are doubtful; see the notes after them.", "values": {"electron_mass_mₑ": 6.4, "electron_masses_by_direction_mₑ": {"along c": 2.3, "along b": "over 50", "normal to the bc plane": "over 50"}, "electron_density_of_states_mass_mₑ": 11, "effective_density_of_conduction_states_at_300_K_per_cm3": 8.7e+20, "conduction_bottom_at": "zone-boundary point k = (0.5, 0.5, 0)", "distance_to_the_next_conduction_band_of_its_spin_eV": 0.35, "distance_to_the_conduction_bottom_of_the_other_spin_eV": 0.54, "hole_mass_mₑ": 13, "hole_masses_by_direction_mₑ": {"at 5° from c": 5.4, "at 5° from the normal to the bc plane": 39, "along b": "over 50"}, "hole_density_of_states_mass_mₑ": 13, "effective_density_of_valence_states_at_300_K_per_cm3": 1.2e+21, "valence_top_at": "near k = (0.59, 0, −0.3)", "distance_to_the_next_valence_band_of_its_spin_eV": 0.0, "distance_to_the_valence_top_of_the_other_spin_eV": 2.48}, "structure": {"cell": {"a": 9.556, "b": 4.802, "c": 7.48, "beta": 113.54}, "sites": [["Mo", "4a", 0, 0, 0], ["F", "4e", 0, 0.1569, 0.25], ["F", "8f", 0.0955, 0.3145, 0.9587], ["F", "8f", 0.1918, 0.1419, 0.6371]], "relaxed_in": "r²SCAN+U+rVV10 (U = 2.7 eV on Mo)", "starting_structure": "a calculated one from the Materials Project"}, "ground_state": {"method": "r²SCAN+U+rVV10", "program": "dft", "energy_above_hull_meV_per_atom": 53, "magnetic_order": "ferromagnetic", "kind_of_order_is_decided_in_this_method": false}, "notes_on_the_results": {"notes": ["Electrons, whose edge lies at the zone-boundary point k = (0.5, 0.5, 0): 2.26 mₑ along c, 53 along b and 140 normal to the bc plane, with a harmonic mean of 6.42. Their density-of-states mass, that of one band with both spins which would hold as many carriers as all their valleys do, is 10.6 mₑ. At the edge's own wavevector, the next band of its spin lies 0.57 eV higher. Among the states within 0.1 eV of the edge, that vertical distance falls to about 0.35 eV. The other spin's edge lies about 0.54 eV higher.", "Holes, whose edge lies at a point near k = (0.59, 0, −0.3): 5.37 mₑ at 5° from c, 39.0 at 5° from the normal to the bc plane and 89 along b, with a harmonic mean of 13.4. Their density-of-states mass, that of one band with both spins which would hold as many carriers as all their valleys do, is 13.1 mₑ. At the edge's own wavevector, the next band of its spin lies 0.25 eV lower. Among the states within 0.1 eV of the edge, that vertical distance falls to zero. The other spin's edge lies about 2.48 eV lower.", "The remaining notes are on the crystal's structure and ground state.", "The crystal's relaxation moved far from the starting structure.", "The crystal lies 53 meV per atom above another structure of this formula, one from the Materials Project in space group C2/m.", "The magnetic order is undecided, since the lowest states are too close to rank with confidence.", "The gap in r²SCAN+U+rVV10 may be too narrow, but a U on Mo or W can also open a gap in a crystal that is really a metal."], "on_the_method": {"known_error": "We have no test on magnets or on bands as narrow as its electrons' and holes', whose masses depend strongly on the functional and the U, and whose real carriers often hop as small polarons."}}, "run_times": {"this_property": ["r²SCAN+U+rVV10 single point with band energies, 6 runs (12 atoms, 240 k-points, spin-polarised): from 11 s (bands at 2 k-points) to 30 s (bands at 312 k-points) on 16 vCPUs (AMD EPYC), summing to 1.9 min.", "BoltzTraP2, band interpolation and Boltzmann transport (12 atoms, 4 bands, 540 irreducible k-points): 14 s on 4 vCPUs (AMD EPYC).", "Together these used 31 vCPU-minutes."]}}